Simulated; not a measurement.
{"reaction": "GeMe(NMe2)3 → Ge(NMe2)3 + Me", "what": "Loss of Me from tris(dimethylamino)(methyl)germane as a radical, in the gas", "ligands": {"Me": "methyl", "NMe2": "dimethylamido"}, "about": "Each species is calculated as one uncharged molecule in vacuum, in its lowest form found, whatever its form in a real solid, liquid or vapour. Molecules are chosen to fill series, and some have never been made.", "series": ["Loss of Me from MMe(NMe2)3 as a radical, in the gas", "Loss of X from Ge(NMe2)3X as a radical, in the gas", "Loss of Me from GeMeZ3 as a radical, in the gas", "Loss of Me from GeMeₙ(NMe2)₄₋ₙ as a radical, in the gas"], "method": {"program": "The DFT code, in Gaussian basis sets, with all electrons and scalar relativity (X2C).", "structures": "Shapes, conformers and spins were searched with the learned potential OrbMol-v2. The lowest few of each spin were then relaxed in PBE0-D3(BJ), which also gave the harmonic vibrations. That used x2c-TZVPPall on C and H, and the energies' basis on other atoms.", "energies": "Single points on those structures, each with a search for lower electronic states, in x2c-TZVPPall (quadruple zeta from K on) with added diffuse functions, and with no counterpoise correction. Open shells are unrestricted, and so is a singlet where that lowers it. Each species has the spin that is lowest in ωB97M-V, which is the main method. ωB97M(2) is a double hybrid.", "CCSD(T)": "On restricted Hartree–Fock orbitals, in x2c-TZVPPall, plus MP2's change on going to x2c-QZVPPall with added diffuse functions. Hf to Hg instead have cc-pwCVTZ-PP and cc-pwCVQZ-PP, with core potentials. The valence is correlated, with any shells just under it, and the rest is frozen. It isn't extrapolated to a complete basis.", "thermal_terms": "An ideal gas at 1 bar, of rigid rotors with PBE0-D3(BJ)'s unscaled harmonic vibrations. The entropy of modes under about 100 cm⁻¹ is damped by Grimme's formula. Only one conformer counts, so entropies and free energies of floppy molecules are rough. All the methods share these terms, and the spin–orbit shift.", "charges_and_bond_orders": "Intrinsic charges and spin populations come from the DFT code's own form of intrinsic atomic orbitals, and bond orders are Wiberg–Mayer indices in similar orbitals.", "spin_orbit_coupling": "Only degenerate radicals' first-order lowering is counted, from their PBE0 orbitals, or for a free atom from the DFT code's built-in PBE atom."}, "check_against_measurements": "On 36 measured main-group bond enthalpies (nearly all to H, halogens or alkyls, and none of them to Ga or In), ωB97M-V is off by a mean of 10 kJ/mol (3.1%), and passes the marks that were set beforehand. Its changes between like molecules are 18% off, and 40 of the 40 clear ones have the right sign. The other methods' mean errors are PBE0-D3(BJ) 4.7% on 39, r²SCAN-D4 5.4% on 39, ωB97M(2) 3.3%, CCSD(T) 3.3% on 38. Cases that the two ωB97M functionals were probably fitted to don't count for those.", "check_of_the_search": "Of 139 random reactions that were searched again, with 2.5 times the effort and other random starts, 0 of 263 species and 2 of 32 saddles came out over 4 kJ/mol lower. The largest fall in a barrier was 41 kJ/mol (13%). The reaction enthalpies moved by a mean of 0.1 kJ/mol (0.04%). That leaves out 1 whose repeat hadn't ended.", "products_less_reactants": {"enthalpy_at_298_K_kJ_per_mol": {"ωB97M-V": 321.5, "PBE0-D3(BJ)": 306.1, "r²SCAN-D4": 277.4, "ωB97M(2)": 325.8, "CCSD(T)": 323.7}, "agreement": "The 5 values agree on its sign. They span 48 kJ/mol, or 15% of ωB97M-V's.", "its_parts_kJ_per_mol": {"ωB97M-V electronic energy": 337.6, "spin–orbit shift": 0.0, "PBE0-D3(BJ) zero-point energy": -21.2, "heating to 298 K": 5.1}, "PBE0-D3(BJ)_entropy_at_298_K_J_per_mol_K": 162, "ωB97M-V_Gibbs_energy_at_1_bar_kJ_per_mol": {"298 K": 273, "500 K": 239, "700 K": 206}, "D3(BJ)_dispersion's_part_of_PBE0's_value_kJ_per_mol": 13.7}, "the_broken_bond_in_PBE0-D3(BJ)": {"ligand": "Me", "distances_Å": {"Ge–C": 1.941}, "bond_order": 0.88, "relaxed_force_constant_N_per_m": 261, "ligand's_intrinsic_charge_e": -0.24, "ligand's_Bader_charge_e": -0.38, "electronic_energy_to_part_the_unrelaxed_fragments_kJ_per_mol": 372, "their_relaxation_afterwards_kJ_per_mol": {"the rest": -18, "the ligand": -32}}, "ceilings_on_the_rate": {"method": "A rough ceiling, as no path was searched: the equilibrium constant, times the rate at which the two products would rejoin if every collision of hard spheres 5 Å across did so, and at most kT/h. A barrier to rejoining, a change of spin or the need to line up makes the real rate lower, perhaps by powers of ten. It's the forward rate alone, in the high-pressure limit, so a small molecule at a reactor's pressure can be far slower, and a surface far faster. The rates aren't checked against measurements, and an error of 10 kJ/mol changes one 8-fold at 300 °C. The methods share their entropies, whose error can be tenfold too, and isn't in the spread.", "200 °C": {"log10_of_the_rate_per_s": {"ωB97M-V": -16.9, "PBE0-D3(BJ)": -15.2, "r²SCAN-D4": -12.1, "ωB97M(2)": -17.4, "CCSD(T)": -17.2}, "spread_across_methods_in_powers_of_ten": 5.3, "in_ωB97M-V": {"set_by": "the products' parting", "ΔH_kJ_per_mol": 322, "log10_of_the_prefactor_of_exp(−ΔH/RT)_per_s": 18.6}}, "300 °C": {"log10_of_the_rate_per_s": {"ωB97M-V": -10.7, "PBE0-D3(BJ)": -9.3, "r²SCAN-D4": -6.7, "ωB97M(2)": -11.1, "CCSD(T)": -10.9}, "spread_across_methods_in_powers_of_ten": 4.4, "in_ωB97M-V": {"set_by": "the products' parting", "ΔH_kJ_per_mol": 322, "log10_of_the_prefactor_of_exp(−ΔH/RT)_per_s": 18.6}}, "400 °C": {"log10_of_the_rate_per_s": {"ωB97M-V": -6.4, "PBE0-D3(BJ)": -5.2, "r²SCAN-D4": -3.0, "ωB97M(2)": -6.7, "CCSD(T)": -6.6}, "spread_across_methods_in_powers_of_ten": 3.8, "in_ωB97M-V": {"set_by": "the products' parting", "ΔH_kJ_per_mol": 321, "log10_of_the_prefactor_of_exp(−ΔH/RT)_per_s": 18.5}}}, "species": [{"species": "GeMe(NMe2)3", "name": "tris(dimethylamino)(methyl)germane", "formula": "C7H21GeN3", "spin": "singlet", "starts_relaxed": {"by the learned potential": 32, "by DFT, until clearly higher": 2}, "in_PBE0-D3(BJ)": {"bonds_to_the_centre": [{"ligand": "Me", "count": 1, "distances_Å": {"Ge–C": 1.941}, "bond_order": 0.88, "relaxed_force_constant_N_per_m": 261, "ligand's_intrinsic_charge_e": -0.24}, {"ligand": "NMe2", "count": 3, "distances_Å": {"Ge–N": 1.837}, "bond_order": 0.82, "relaxed_force_constant_N_per_m": 303, "ligand's_intrinsic_charge_e": -0.34}], "angles_degrees": {"C–Ge–N": [109, 116], "N–Ge–N": [103, 117]}, "centre's_charge_e": {"intrinsic": 1.24, "Bader": 2.05}, "dipole_moment_D": 0.78, "highest_filled_level_eV": -5.66, "orbital_gap_eV": 5.39, "zero_point_energy_kJ_per_mol": 744.3, "entropy_at_298_K_J_per_mol_K": 540, "strongest_harmonic_infrared_bands_[cm⁻¹,km/mol]": [[996, 305], [1243, 132], [2952, 442], [2964, 180], [3018, 338]], "atoms_Å": "Ge 0.000 0.000 0.000; C -1.887 -0.131 -0.434; H -2.067 -0.155 -1.508; H -2.410 0.726 -0.012; H -2.291 -1.042 0.007; C 2.260 -1.659 -0.329; N 0.849 -1.519 -0.589; C 0.454 -2.112 -1.841; H 2.889 -1.212 -1.115; H 2.518 -1.185 0.620; H 2.532 -2.720 -0.260; H -0.621 -2.015 -1.996; H 0.687 -3.184 -1.843; H 0.963 -1.669 -2.713; C 2.018 1.939 -0.362; N 0.638 1.607 -0.620; C 0.172 2.116 -1.884; H 2.334 1.523 0.595; H 2.146 3.028 -0.315; H 2.703 1.564 -1.139; H -0.881 1.872 -2.037; H 0.259 3.209 -1.910; H 0.738 1.726 -2.746; C 0.084 1.235 2.532; N 0.406 0.046 1.784; C 0.246 -1.160 2.557; H 0.184 2.119 1.901; H -0.941 1.221 2.937; H 0.765 1.346 3.384; H 0.465 -2.035 1.944; H 0.935 -1.161 3.410; H -0.773 -1.275 2.963"}}, {"species": "Ge(NMe2)3", "name": "tris(dimethylamido)germanium", "formula": "C6H18GeN3", "spin": "doublet", "⟨S²⟩_in_ωB97M-V": 0.757, "starts_relaxed": {"by the learned potential": 32, "by DFT, until clearly higher": 1}, "in_PBE0-D3(BJ)": {"bonds_to_the_centre": [{"ligand": "NMe2", "count": 3, "distances_Å": {"Ge–N": 1.858}, "bond_order": 0.9, "relaxed_force_constant_N_per_m": 247, "ligand's_intrinsic_charge_e": -0.27}], "angles_degrees": {"N–Ge–N": [105]}, "centre's_charge_e": {"intrinsic": 0.8, "Bader": 1.46}, "centre's_intrinsic_spin_population": 0.47, "dipole_moment_D": 0.06, "highest_filled_level_eV": -4.84, "orbital_gap_eV": 2.62, "zero_point_energy_kJ_per_mol": 644.9, "entropy_at_298_K_J_per_mol_K": 507, "strongest_harmonic_infrared_bands_[cm⁻¹,km/mol]": [[984, 304], [1237, 130], [2961, 371], [2970, 409], [3021, 236]], "atoms_Å": "Ge 0.000 0.000 0.000; C 1.467 -2.336 -0.831; N 0.511 -1.324 -1.198; C 0.576 -0.965 -2.593; H 2.510 -2.037 -1.021; H 1.364 -2.580 0.226; H 1.283 -3.248 -1.414; H -0.145 -0.178 -2.822; H 0.332 -1.833 -3.218; H 1.570 -0.608 -2.901; C -0.430 -0.677 2.765; N 0.504 -0.639 1.670; C 1.859 -0.383 2.091; H -0.461 0.261 3.341; H -0.145 -1.473 3.465; H -1.431 -0.890 2.394; H 2.211 -1.192 2.743; H 2.529 -0.337 1.229; H 1.967 0.559 2.649; C -2.592 -0.682 -1.055; N -1.858 -0.044 0.007; C -2.542 1.098 0.559; H -2.039 -1.545 -1.424; H -2.801 -0.011 -1.902; H -3.561 -1.031 -0.676; H -1.939 1.569 1.339; H -3.490 0.787 1.014; H -2.775 1.867 -0.192"}}, {"species": "Me", "name": "methyl radical", "formula": "CH3", "smiles": "[CH3]", "spin": "doublet", "⟨S²⟩_in_ωB97M-V": 0.753}], "run_times": ["search over shapes, conformers and spins, with the learned potential OrbMol-v2, 3 runs (4 to 32 atoms): 14 to 331 s each on 4 vCPUs (AMD EPYC).", "PBE0-D3(BJ) relaxations and vibrations, in the DFT code, 2 runs (28 to 32 atoms): 199 to 359 s each on 16 vCPUs (AMD EPYC).", "single points in four functionals, with PBE0's charges and bond orders, in the DFT code, 2 runs (28 to 32 atoms): 60 to 178 s each on 16 vCPUs (AMD EPYC).", "PBE0-D3(BJ) relaxations and vibrations, in the DFT code (4 atoms): 14 s on 4 vCPUs (Intel Xeon).", "single points in four functionals, with PBE0's charges and bond orders, in the DFT code (4 atoms): 15 s on 4 vCPUs (AMD EPYC).", "CCSD(T) in a triple-zeta basis, and MP2 in a quadruple-zeta one, in the DFT code, 2 runs (28 to 32 atoms): 65 to 80 s each on one H200.", "CCSD(T) in a triple-zeta basis, and MP2 in a quadruple-zeta one, in the DFT code (4 atoms): 4 s on 4 vCPUs (AMD EPYC).", "PBE0-D3(BJ) single points of the two unrelaxed fragments, in the DFT code (28 atoms): 16 s on 8 vCPUs (AMD EPYC)."]}